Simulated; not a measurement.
{"formula": "Zr2AuZn2", "space_group": "P4/mbm", "property": "relaxed structure and formation energy", "method": {"name": "r²SCAN", "program": "our DFT code", "known_error": "On alloys and other crystals with few anions or none in our tests, it missed measured formation enthalpies by 0.05 eV per atom and volumes by 1.5% on average. Its competing phases and elements may have used any of our builds. Put on one zero, their energies agreed within 0.13 meV per atom in nine of ten, but about one magnetic run in fifty ended in another state."}, "notes": ["A learned potential took the relaxation's first steps, and DFT finished it. No distortion of lower symmetry was looked for, except any that an order of spins or orbitals brings, so the crystal may be unstable against one.", "The values with spin–orbit coupling rest on a further run, with no atom moved. All the others leave it out. In our tests on six compounds, our DFT code and VASP differed by 0.01 eV per atom on average in the coupling's effect on the formation energy.", "The hull is built from a list of measured and predicted phases of these elements, in the same method. Most of those were relaxed by a learned potential and then loosely by DFT, which in a few left the potential's cell as it was.", "In our tests the cohesive energies of 22 transition metals missed by 0.4 eV per atom on average, and a compound carries its elements' errors in proportion.", "The states at the Fermi level are averaged over about 0.1 eV.", "The formation energy is relative to ω-Zr (lower in r²SCAN than its usual form), fcc Au and hcp Zn.", "Our list of phases has no other structure of this formula, so none was compared."], "structure": {"cell": {"a": 6.713, "c": 4.001}, "sites": [["Zr", "4g", 0.1705, 0.6705, 0], ["Au", "2b", 0, 0, 0.5], ["Zn", "4h", 0.3705, 0.8705, 0.5]], "relaxed_in": "r²SCAN", "before_relaxation": {"source": "a calculated one from the Open Quantum Materials Database", "space_group": "P4/mbm", "cell": {"a": 6.769, "c": 4.015}, "sites": [["Zr", "4g", 0.1701, 0.6701, 0], ["Au", "2b", 0, 0, 0.5], ["Zn", "4h", 0.3701, 0.8701, 0.5]]}}, "values": {"formation_energy_eV_per_atom": -0.444, "energy_above_hull_meV_per_atom": 20, "cohesive_energy_eV_per_atom": 3.99, "band_gap_eV": 0.0, "states_at_fermi_level_per_eV_per_atom": 0.56, "unenhanced_sommerfeld_coefficient_mJ_per_K2_per_mol_of_atoms": 1.31, "density_g_per_cm3": 9.4, "volume_Å3_per_atom": 18.03, "magnetic_order": "none", "formation_energy_with_spin_orbit_eV_per_atom": -0.462, "band_gap_with_spin_orbit_eV": 0.0, "states_at_fermi_level_with_spin_orbit_per_eV_per_atom": 0.54, "dimensions_of_bonding": 3, "is_polar": false, "nearest_neighbours_Å": {"Zn–Zn": 2.46, "Au–Zn": 2.63, "Zr–Zn": 2.76}, "neighbours": {"Zr": "6 Zn (2 at 2.76 and 4 at 2.85 Å), 4 Au at 3.19 Å and 5 Zr (1 at 3.24 and 4 at 3.52 Å)", "Au": "4 Zn at 2.63 Å and 8 Zr at 3.19 Å [cuboctahedron]", "Zn": "1 Zn at 2.46 Å, 2 Au at 2.63 Å and 6 Zr (2 at 2.76 and 4 at 2.85 Å)"}, "lowest_mixture_of_other_formulas": [{"formula": "ZrZn2", "space_group": "Fd-3m", "share_of_atoms": 0.6, "formation_energy_eV_per_atom": -0.374, "structure_is_from": "the Materials Project"}, {"formula": "ZrAu", "space_group": "P4/nmm", "share_of_atoms": 0.4, "formation_energy_eV_per_atom": -0.599, "structure_is_by_analogy": true}], "energy_above_that_mixture_meV_per_atom": 20}, "notes_on_the_results": {"notes": ["No lower state came from starting with parallel or opposed spins."]}, "run_times": {"relaxation_and_ground_state": ["The learned potential PET-MAD, first guess at the structure, which DFT may not use (10 atoms): 12 s on 4 vCPUs (Intel Xeon).", "Our DFT code, r²SCAN single point, 9 runs (10 atoms): from 11 s (48 k-points, spin-polarised) to 29 s (180 k-points, spin-polarised, light settings) on 4 vCPUs, summing to 2.7 min.", "Our DFT code, r²SCAN single point, 3 runs (20 atoms, 96 k-points, spin-polarised, light settings): 8 to 16 s each on 16 vCPUs (AMD EPYC), summing to 38 s.", "Our DFT code, r²SCAN relaxation (10 atoms, 192 k-points, 4 steps): 16 s on 4 vCPUs (AMD EPYC).", "Our DFT code, r²SCAN single point with band energies (10 atoms, 250 k-points, bands at 138 k-points): 14 s on 16 vCPUs (Intel Xeon).", "Our DFT code, r²SCAN single point with density of states (10 atoms, 108 k-points, 864-point k-mesh for the density of states): 15 s on 4 vCPUs (AMD EPYC).", "Our DFT code, r²SCAN+SOC single point with density of states (10 atoms, 108 k-points, 864-point k-mesh for the density of states): 24 s on 16 vCPUs (AMD EPYC).", "Together these used 34 vCPU-minutes."]}}